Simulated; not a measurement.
{"formula": "Ti2SeS3", "space_group": "R-3m", "property": "electric field gradients and quadrupole couplings", "method": {"name": "r²SCAN+rVV10", "program": "dft", "known_error": "In our tests on 74 crystals, 83 quadrupole couplings of various elements lay typically 10% from the measured ones, and within 25% four times in five, though small ones can be far off."}, "notes": ["The gradients are for atoms at rest. Vzz is the tensor's principal value of largest size. A coupling is the size of eQVzz/h, for the isotope's tabulated quadrupole moment Q (Stone, IAEA, INDC(NDS)-0833, 2021). A site's number counts its element's sites in the structure's order."], "caution": "Some of these results are doubtful; see the notes after them.", "values": {"sites": {"Ti1": {"Vzz_1e21_V_per_m2": -1.35, "asymmetry": 0.0, "Vzz_axis": "along c", "isotope": "49Ti", "quadrupole_coupling_size_MHz": 8.06, "highest_NQR_line_MHz": 1.73}, "Ti2": {"Vzz_1e21_V_per_m2": -2.07, "asymmetry": 0.71, "Vzz_axis": "at 51° to its shortest bond (to S)", "isotope": "49Ti", "quadrupole_coupling_size_MHz": 12.4, "highest_NQR_line_MHz": 2.51}, "Se": {"Vzz_1e21_V_per_m2": -2.68, "asymmetry": 0.0}, "S": {"Vzz_1e21_V_per_m2": -1.76, "asymmetry": 0.21, "isotope": "33S", "quadrupole_coupling_size_MHz": 2.95, "highest_NQR_line_MHz": 1.49}}}, "structure": {"cell": {"a": 6.878, "c": 18.139}, "sites": [["Ti", "3a", 0, 0, 0], ["Ti", "9e", 0.5, 0, 0], ["Se", "6c", 0, 0, 0.2459], ["S", "18h", 0.1662, 0.8338, 0.5902]], "relaxed_in": "r²SCAN+rVV10", "starting_structure": "a calculated one from the Alexandria database"}, "ground_state": {"method": "r²SCAN+rVV10", "program": "dft", "energy_above_hull_meV_per_atom": 14, "magnetic_order": "none"}, "notes_on_the_results": {"notes": ["At Se and S, a coarser mesh of k-points may change the gradient by up to a quarter, or by 0.04 × 10²¹ V/m² where it is small.", "The remaining notes are on the crystal's structure and ground state.", "The ground state's bands, in r²SCAN+rVV10, touch or overlap only slightly, and that functional can close a real gap."]}, "run_times": {"this_property": ["r²SCAN+rVV10 single point with electric field gradients, 2 runs (12 atoms): 9 s (7×7×7 k-mesh) and 15 s (800 k-points) on 16 vCPUs (AMD EPYC)."]}}